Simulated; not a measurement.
{"formula": "BaPt6Ga4", "space_group": "P-6m2", "property": "Bader charges", "method": {"name": "r²SCAN, with Bader's analysis of the density", "program": "our DFT code", "known_error": "In our tests on over 100 crystals, our DFT code's and VASP's mean charges of an element differed by 0.01 e in the median, and by about 0.3 e at most, in perchlorates, where our DFT code's match a calculation with all the electrons."}, "notes": ["Sites are numbered by element in the order of the structure's list, and are given only where an element's atoms differ by 0.05 e or more.", "A Bader charge is not an oxidation state: in a salt it's usually smaller, and in an alloy it also counts how the atoms share the space.", "Our own script averages the atoms' charges, and gives any maximum of the density on a bond between two like atoms of a non-metal or metalloid to those atoms.", "Electrons between the atoms, as in an electride, count as an atom's unless the density has a maximum there.", "The values leave out spin–orbit coupling."], "structure": {"cell": {"a": 7.371, "c": 4.007}, "sites": [["Ba", "1a", 0, 0, 0], ["Pt", "3j", 0.5328, 0.4672, 0], ["Pt", "3k", 0.2025, 0.7975, 0.5], ["Ga", "1c", "1/3", "2/3", 0], ["Ga", "3k", 0.7989, 0.2011, 0.5]], "relaxed_in": "r²SCAN", "starting_structure": "a calculated one from the Alexandria database"}, "values": {"mean_charges_e": {"Ba": 1.27, "Pt": -0.67, "Ga": 0.69}, "charges_of_unlike_sites_e": {"Ga1": 0.91, "Ga2": 0.62}, "mean_basin_volumes_Å3": {"Ba": 21.9, "Pt": 19.9, "Ga": 11.8}}, "ground_state": {"method": "r²SCAN", "program": "our DFT code", "energy_above_hull_meV_per_atom": 38, "magnetic_order": "none"}, "run_times": {"this_property": ["Our DFT code, r²SCAN single point with Bader charges (11 atoms, 588 k-points): 51 s on 4 vCPUs (AMD EPYC)."]}}